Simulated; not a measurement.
{"formula": "Sr2PtTiO6", "space_group": "I4/m", "property": "Seebeck coefficient against doping and temperature", "of": {"carriers": "electrons"}, "method": {"name": "Boltzmann equation at a constant relaxation time, on r²SCAN's bands with spin–orbit coupling", "program": "The DFT code and BoltzTraP2 26.3.1", "known_error": "In our only tests with gaps over 1 eV in r²SCAN, on three oxides and TiCoSb, whose gaps reach 2.2 eV, it fell short of all 14 measured coefficients, typically by a third."}, "notes": ["Each mass is that of one parabolic band with as many electrons and the same conductivity or Seebeck coefficient. Those are of the electrons alone, and count the undoped crystal's own among them.", "While one sign of carrier conducts, the coefficient depends on how the relaxation time changes with energy, and not on its length. The second set of values has scattering in proportion to the density of states, which in doped crystals missed measurements by more, nearly always falling short, and sometimes had the wrong sign.", "Doping only moves the Fermi level in the static crystal's bands, which is crude at 10²¹ per cm³. Phonon drag and polarons are left out, and whether the crystal can be so doped or so heated isn't calculated.", "The remaining notes are on the crystal's structure and ground state.", "In our tests on compounds of Rh, Ir, Pd, Pt or Au with oxygen or a halogen, the gap in r²SCAN was typically 30 to 50% narrower than HSE06's, which may itself be too wide.", "With spin–orbit coupling a gap in r²SCAN is usually too narrow, so it needn't be nearer the real one than the gap without."], "caution": "Some of these results are doubtful; see the notes after them.", "structure": {"cell": {"a": 5.528, "c": 7.913}, "sites": [["Sr", "4d", 0, 0.5, 0.25], ["Pt", "2a", 0, 0, 0], ["Ti", "2b", 0, 0, 0.5], ["O", "4e", 0, 0, 0.2531], ["O", "8h", 0.2193, 0.2879, 0]], "relaxed_in": "r²SCAN", "starting_structure": "a calculated one, made by putting other elements into a structure from the Materials Project or the Crystallography Open Database and relaxing it with the learned potential PET-OMat"}, "values": {"net_doping_per_cm3": [1e+18, 1e+19, 1e+20, 1e+21], "seebeck_coefficient_microvolt_per_K": {"300 K": [-541, -344, -159, -58], "600 K": [-643, -445, -254, -100], "900 K": [-688, -503, -308, -132]}, "seebeck_coefficient_with_scattering_by_density_of_states_microvolt_per_K": {"300 K": [-495, -300, -119, -39], "600 K": [-580, -382, -190, -66], "900 K": [-633, -440, -246, -94]}, "seebeck_coefficient_by_axis_microvolt_per_K": {"a": {"300 K": [-538, -341, -154, -48], "600 K": [-628, -430, -238, -87], "900 K": [-674, -486, -291, -119]}, "c": {"300 K": [-854, -658, -453, -94], "600 K": [-816, -617, -405, -144], "900 K": [-772, -604, -400, -172]}}, "conductivity_over_relaxation_time_1e18_per_ohm_m_s": {"300 K": [0.065, 0.65, 6.3, 53], "600 K": [0.059, 0.59, 5.8, 51], "900 K": [0.057, 0.55, 5.4, 49]}, "conductivity_over_relaxation_time_by_axis_1e18_per_ohm_m_s": {"a": {"300 K": [0.096, 0.96, 9.2, 63], "600 K": [0.082, 0.82, 7.9, 60], "900 K": [0.073, 0.7, 6.8, 56]}, "c": {"300 K": [0.0019, 0.02, 0.34, 34], "600 K": [0.013, 0.14, 1.6, 35], "900 K": [0.025, 0.24, 2.5, 36]}}, "undoped_seebeck_coefficient_microvolt_per_K": {"600 K": -840, "900 K": -596}, "undoped_seebeck_coefficient_with_scattering_by_density_of_states_microvolt_per_K": {"600 K": -1063, "900 K": -728}, "undoped_seebeck_coefficient_by_axis_microvolt_per_K": {"a": {"600 K": -952, "900 K": -650}, "c": {"600 K": -63, "900 K": -350}}, "undoped_conductivity_over_relaxation_time_1e18_per_ohm_m_s": {"600 K": 0.00011, "900 K": 0.012}, "undoped_conductivity_over_relaxation_time_by_axis_1e18_per_ohm_m_s": {"a": {"600 K": 0.00015, "900 K": 0.015}, "c": {"600 K": 4.3e-05, "900 K": 0.0065}}, "undoped_carriers_of_each_sign_per_cm3": {"600 K": 1700000000000000.0, "900 K": 1.9e+17}, "fermi_level_above_the_conduction_band_bottom_eV": {"300 K": [-0.1, -0.04, 0.04, 0.21], "600 K": [-0.25, -0.13, 0.0, 0.19], "900 K": [-0.43, -0.26, -0.07, 0.17]}, "conductivity_mass_in_electron_masses": {"300 K": [0.44, 0.44, 0.45, 0.53], "600 K": [0.48, 0.48, 0.49, 0.55], "900 K": [0.51, 0.52, 0.52, 0.57]}, "seebeck_mass_in_electron_masses": {"300 K": [1.4, 1.4, 1.4, 2.0], "600 K": [1.6, 1.6, 1.6, 1.8], "900 K": [1.7, 1.7, 1.7, 1.7]}, "highest_power_factor_over_relaxation_time_1e10_W_per_m_K2_s": {"300 K": 20, "600 K": 55, "900 K": 88}, "doping_at_that_power_factor_per_cm3": {"300 K": 6e+20, "600 K": 6e+20, "900 K": 7e+20}, "seebeck_coefficient_at_that_power_factor_microvolt_per_K": {"300 K": -76, "600 K": -130, "900 K": -154}, "with_a_coefficient_of_at_least_100_microvolt_per_K": {"highest_power_factor_over_relaxation_time_1e10_W_per_m_K2_s": {"300 K": 17}, "doping_at_that_power_factor_per_cm3": {"300 K": 3e+20}, "seebeck_coefficient_at_that_power_factor_microvolt_per_K": {"300 K": -101}}, "gap_of_these_bands_eV": 1.25}, "ground_state": {"method": "r²SCAN", "program": "dft", "energy_above_hull_meV_per_atom": 0, "magnetic_order": "none"}, "notes_on_the_results": {"notes": ["The undoped crystal's own electrons and holes change the coefficient by 10 μV/K or more up to 10¹⁸ per cm³ at 900 K, and the second set's often at heavier doping and lower temperature too. Those values hang on the gap, and on giving electrons and holes the same relaxation time. r²SCAN usually makes a gap too narrow. HSE06 gives these bands a gap of 2.48 eV.", "The bands have a gap of 1.25 eV, against a gap of 1.36 eV without spin–orbit coupling.", "Within 0.3 eV of their bottom, the conduction bands have minima at Γ (one valley) and at Γ (one valley, 0.17 eV higher).", "The sums count the calculated bands' states within 1.2 eV of the band edges, with BoltzTraP2's limit on the Fermi function's argument (fd._FD_XMAX) set to 60. For the second set, our script finds the mean squared velocity at each energy in bins of 0.005 meV, on up to eight randomly shifted k-meshes.", "BoltzTraP2 interpolated the bands from 459 k-points that symmetry leaves distinct, and misses further points near the edges by about 1 meV. As a check, the sums were repeated with those further points in the interpolation, with other random shifts. That changes the given tables of Seebeck coefficients and conductivities by 1% or less, with a coefficient's size taken as at least 86 μV/K and at most 500.", "The undoped values hang on the gap, and the coefficient above all on the assumption that electrons and holes have the same relaxation time. At 600 K they hold only for a perfect crystal, since a real one's defects can outnumber so few carriers. At 300 K so few carriers cross the gap that they aren't given.", "The values without an axis are for grains of all orientations side by side. It can conduct under 5% as well along c as it does at best, so the coefficient there is of little use, and a few carriers of the other sign can set it.", "The highest power factor is sought among the dopings of 10¹⁷ to 10²¹ per cm³ that give the coefficient the carriers' own sign, and leave the Fermi level within 0.5 eV of the gap. At 300 K its coefficient is under 100 μV/K in size, so the carriers' own conduction of heat would leave a poor thermoelectric."]}, "run_times": {"this_property": ["r²SCAN+SOC single point with band energies, 3 runs (10 atoms, 4×4×4 k-mesh): from 9 s (bands at 48 k-points) to 22 s (bands at 188 k-points) on 16 vCPUs (AMD EPYC), summing to 49 s.", "BoltzTraP2, band interpolation and Boltzmann transport, 2 runs (10 atoms, 5 bands): 12 s (495 irreducible k-points) and 13 s (459 irreducible k-points) on 4 vCPUs (Intel Xeon).", "BoltzTraP2, band interpolation and search for valleys (10 atoms, 5 bands, 459 irreducible k-points): 4 s on 4 vCPUs (Intel Xeon).", "Together these used 15 vCPU-minutes."]}}